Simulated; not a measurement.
{"formula": "PdP3O9", "space_group": "Cc", "property": "magnetic ground state among collinear orders", "method": {"name": "r²SCAN", "program": "dft", "known_error": "On insulators without a U in our tests, it told rightly whether a magnet has a net moment or is an antiferromagnet in 124 of 135, missed measured ordered moments by 0.4 μB on average, and gave an order to 9 of 22 that really have none. Its competing phases and elements may have used any of our builds. Put on one zero, their energies agreed within 0.13 meV per atom in nine of ten, but about one magnetic run in fifty ended in another state."}, "notes": ["The moments are spins alone, and a site's is that within a sphere whose radius is about 0.4 of its atom's shortest bond.", "A label such as O1 counts that element's sites, in the structure's order."], "caution": "Some of these results are doubtful; see the notes after them.", "structure": {"cell": {"a": 13.414, "b": 6.46, "c": 9.552, "beta": 128.98}, "sites": [["Pd", "4a", 0, 0.2414, 0], ["P", "4a", 0.1335, 0.0996, 0.8131], ["P", "4a", 0.2421, 0.4415, 0.7337], ["P", "4a", 0.3613, 0.0809, 0.6811], ["O", "4a", 0.0204, 0.1068, 0.8067], ["O", "4a", 0.127, 0.039, 0.1803], ["O", "4a", 0.1535, 0.4144, 0.0801], ["O", "4a", 0.1628, 0.3238, 0.7795], ["O", "4a", 0.2638, 0.0544, 0.0071], ["O", "4a", 0.2763, 0.2767, 0.6466], ["O", "4a", 0.3572, 0.4728, 0.4089], ["O", "4a", 0.3853, 0.0291, 0.3395], ["O", "4a", 0.4734, 0.139, 0.694]], "relaxed_in": "r²SCAN", "starting_structure": "a calculated one from the Alexandria database"}, "values": {"magnetic_order": "ferromagnetic", "kind_of_order_is_decided_in_this_method": false, "net_moment_μB_per_formula_unit": 1.0, "magnetisation_T": 0.072, "site_moments_μB": {"Pd": 0.61, "O1": 0.08, "O9": 0.07}, "list_of_orders": [{"order": "parallel spins", "energy_meV_per_magnetic_atom": 0}, {"order": "spins opposed in all of the Pd–Pd pairs at 5.24 Å, none at 5.70 Å and all at 7.44 Å", "energy_meV_per_magnetic_atom": 0.3}, {"order": "spins opposed in half of the Pd–Pd pairs at 5.24 Å, none at 5.70 Å and half at 7.44 Å", "energy_meV_per_magnetic_atom": 0.6}, {"order": "spins opposed in all of the Pd–Pd pairs at 5.24 Å, half at 5.70 Å and half at 7.44 Å", "energy_meV_per_magnetic_atom": 0.9}]}, "ground_state": {"method": "r²SCAN", "program": "dft", "energy_above_hull_meV_per_atom": 22}, "notes_on_the_results": {"notes": ["By their coarse meshes of k-points, the list's energies can be several meV off.", "The crystal lies 22 meV per atom above another structure of this formula, one built by analogy with a form of IrP₃O₉, in space group P-1.", "The magnetic order is undecided, since the lowest states are too close to rank with confidence. One of them has opposed spins and no net moment, and the values are for another.", "This is the lowest state found from 11 collinear starts. The list's distances and energies, per Pd, are from rougher runs with fewer k-points, on the structure relaxed from parallel spins. With the full k-points, and relaxed only where that promised a gain, the best other state lies 0.3 meV per Pd higher. The gap depends on the order: in r²SCAN and on the same k-points, another state, with opposed spins and no net moment, has a gap that is 0.13 eV wider. The list leaves out further states, from +1.0 up.", "Without a U, the gap in r²SCAN of a compound with moments on an open d shell can be several times too narrow."]}}